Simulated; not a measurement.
{"formula": "MnN", "space_group": "Fm-3m", "property": "Bader charges", "method": {"name": "r²SCAN, with Bader's analysis of the density", "program": "our DFT code", "known_error": "In our tests on over 100 crystals, our DFT code's and VASP's mean charges of an element differed by 0.01 e in the median, and by about 0.3 e at most, in perchlorates, where our DFT code's match a calculation with all the electrons."}, "notes": ["A Bader charge is not an oxidation state: in a salt it's usually smaller, and in an alloy it also counts how the atoms share the space.", "Our own script averages the atoms' charges, and gives any maximum of the density on a bond between two like atoms of a non-metal or metalloid to those atoms.", "Electrons between the atoms, as in an electride, count as an atom's unless the density has a maximum there.", "The remaining notes are on the crystal's structure and ground state.", "r²SCAN can give a metal moments that are too large, or that the real one lacks, and can choose the wrong order.", "r²SCAN's large moments on Mn made several metals' volumes over 5% too large in our tests."], "caution": "The crystal's structure or ground state is in some doubt; see the notes after the results.", "structure": {"cell": {"a": 4.188}, "sites": [["Mn", "4a", 0, 0, 0], ["N", "4b", 0.5, 0.5, 0.5]], "relaxed_in": "r²SCAN", "starting_structure": "a calculated one from the Materials Project"}, "values": {"mean_charges_e": {"Mn": 1.54, "N": -1.54}, "mean_basin_volumes_Å3": {"Mn": 7.8, "N": 10.6}}, "ground_state": {"method": "r²SCAN", "program": "our DFT code", "energy_above_hull_meV_per_atom": 0, "magnetic_order": "antiferromagnetic"}, "notes_on_the_results": {"notes": ["The remaining notes are on the crystal's structure and ground state.", "In its magnetic order, a distortion strains the crystal by up to 1.0%, which is averaged out in the structure that is given."]}, "run_times": {"this_property": ["Our DFT code, r²SCAN single point with Bader charges (4 atoms, 5,324 k-points, spin-polarised): 21 s on 4 vCPUs (Intel Xeon)."]}}